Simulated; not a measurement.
{"formula": "SrFeC", "space_group": "P4/nmm", "property": "plasma frequency and Fermi velocity", "method": {"name": "r²SCAN+rVV10", "program": "The DFT code and BoltzTraP2 26.3.1", "known_error": "In our tests on 28 metals, its plasma frequencies missed the measured ones by 13% in the median and were mostly too high, most of all in the magnets Fe and FeSn, at 1.7 and 2.6 times the measured."}, "notes": ["BoltzTraP2 interpolated the bands from 440 irreducible k-points. The sums over the Fermi surface are at 300 K, without spin–orbit coupling. The plasma frequency is Drude's, unscreened. All electrons are taken to have one mean free path λ, which isn't calculated. Correlations that make electrons heavier are left out.", "These are the figures of the magnetic order that is given, and can change much with that order.", "The remaining notes are on the crystal's structure and ground state.", "r²SCAN puts the magnetic metals Cr, Fe and Co too low in energy beside many of their compounds, so one that has been made can seem unstable, most of all where that element is among its competing phases.", "r²SCAN+rVV10 can give a metal moments that are too large, or that the real one lacks, and can choose the wrong order."], "caution": "Some of these results are doubtful; see the notes after them.", "values": {"plasma_frequency_eV": 1.0, "rms_fermi_velocity_1e5_m_per_s": 1.74, "resistivity_times_mean_free_path_1e-16_ohm_m2": 93.8, "lowest_plasma_frequency_eV": 0.57, "highest_plasma_frequency_eV": 1.16, "resistivity_times_mean_free_path_along_best_axis_1e-16_ohm_m2": 71.6, "resistivity_times_mean_free_path_along_worst_axis_1e-16_ohm_m2": 247}, "structure": {"origin_choice": 2, "cell": {"a": 3.528, "c": 8.724}, "sites": [["Sr", "2c", 0.25, 0.25, 0.29], ["Fe", "2a", 0.75, 0.25, 0], ["C", "2c", 0.25, 0.25, 0.9048]], "relaxed_in": "r²SCAN+rVV10", "starting_structure": "a calculated one from the Open Quantum Materials Database"}, "ground_state": {"method": "r²SCAN+rVV10", "program": "dft", "energy_above_hull_meV_per_atom": 168, "magnetic_order": "antiferromagnetic"}, "notes_on_the_results": {"notes": ["The plasma frequency is 1.16 eV in the ab plane and 0.57 along c, with a root mean square of 1.00. On their own k-mesh, these sums have 0.23 states per eV and atom at the Fermi level.", "The resistivity times λ is 71.6 × 10⁻¹⁶ Ω m² in the ab plane and 247 along c, with a harmonic mean of 93.8.", "In this method it has few carriers, whose number rests on a slight overlap of the bands, so these figures are only rough."]}, "run_times": {"this_property": ["r²SCAN+rVV10 single point with band energies, 5 runs (6 atoms, 784 k-points, spin-polarised): from 13 s (bands at 192 k-points) to 20 s (bands at 440 k-points) on 16 vCPUs (AMD EPYC), summing to 85 s.", "BoltzTraP2, band interpolation and Boltzmann transport, 3 runs (6 atoms, 10 bands): from 6 s (84 irreducible k-points) to 6 s (440 irreducible k-points) on 4 vCPUs (AMD EPYC), summing to 18 s.", "Together these used 24 vCPU-minutes."]}}